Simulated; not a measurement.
{"formula": "Li(NH3)I", "space_group": "Cmc2_1", "property": "large polarons", "method": {"name": "r²SCAN+rVV10, by Fröhlich's model and Feynman's solution of it, from the band masses, the Born charges and the vibrations at Γ, with the response to a field in r²SCAN", "program": "dft", "known_error": "In our tests on six simple semiconductors and halides, the electrons' coupling lay within 20% of the value that follows from measurements in five (listed by Devreese, arXiv:cond-mat/0004497) and was half of it in CuCl (whose measured phonon we took from memory), and holes, edges of d or f bands and compounds of Pb, Bi or Po weren't tested."}, "notes": ["Spin–orbit coupling is left out. Where an edge is made of the levels of I, other than s levels, it can change that carrier's mass severalfold, and the other values change with the mass.", "Masses are in electron masses, at the polar phonons' energy from each band edge, and α is the Fröhlich coupling. The model leaves out short-range forces, which can trap a carrier whatever its α.", "The remaining notes are on the crystal's structure and ground state.", "The gap in r²SCAN+rVV10 is typically 20 to 30% too narrow, by our tests.", "With spin–orbit coupling a gap in r²SCAN+rVV10 is usually too narrow, so it needn't be nearer the real one than the gap without."], "caution": "Some of these results are doubtful; see the notes after them.", "structure": {"cell": {"a": 4.523, "b": 14.207, "c": 5.894}, "sites": [["Li", "4a", 0, 0.1739, 0], ["N", "4a", 0, 0.0726, 0.235], ["H", "4a", 0, 0.1023, 0.3921], ["H", "8b", 0.179, 0.0292, 0.2305], ["I", "4a", 0, 0.3468, 0.2243]], "relaxed_in": "r²SCAN+rVV10", "starting_structure": "a calculated one from the Materials Project"}, "values": {"electron_frohlich_coupling": 1.94, "electron_polaron_binding_meV": 66, "electron_polaron_mass_m_e": 0.56, "hole_frohlich_coupling": 4.16, "hole_polaron_binding_meV": 149, "hole_polaron_mass_m_e": null, "mean_longitudinal_polar_phonon_meV": 33}, "ground_state": {"method": "r²SCAN+rVV10", "program": "dft", "energy_above_hull_meV_per_atom": 0, "magnetic_order": "none"}, "notes_on_the_results": {"notes": ["ε∞ is 2.78 and ε₀ is too large to be sure of, and 1/ε∞ − 1/ε₀, as a mean over directions, is 0.144. The longitudinal polar modes that screen most lie between 11 and 65 meV. One mean stands for them only roughly.", "Electrons, at Γ: the conductivity mass is 0.39, and α uses ⟨√m⟩² = 0.39. Summed over the polar modes, α is 1.94, and with a mean phonon of 33 meV the length √(ħ/2mω) is 17.3 Å. The polaron is bound by 65.7 meV, and its mass is 0.56.", "Holes, at Γ: the conductivity mass is 1.8, and α uses ⟨√m⟩² = 2.0. Summed over the polar modes, α is 4.16, and with a mean phonon of 34 meV the length √(ħ/2mω) is 7.6 Å. The polaron is bound by 149 meV, and its mass is 7.7. With the band's anisotropy, the coupling adds to the polaron's mass, to first order, as α = 6.07 would in a round band. By direction and band, the masses run from about 0.50 to 6.5 or more, so one mass stands for them only roughly. The polaron's mass counts as no value, since at so strong a coupling it rises steeply with any error in α, and the carrier may trap itself.", "Each band within 0.12 eV of an edge is calculated out to 0.4 Å⁻¹ from it, and interpolated smoothly between the calculated directions. The conductivity mass is from the carriers' mean squared speed in those bands, by Boltzmann's weights. Their kT is set to two fifths of the phonons' energy, so that a parabolic band's current would be carried at that energy.", "For the coupling and the range of masses, a band is taken as a parabola in each direction, which understates α and the polaron's mass where it flattens further out. Where it doesn't reach the phonons' energy, the parabola is fitted where it comes nearest to that, and is rough. In the coupling, a split-off band counts by its Boltzmann factor at 300 K, or is left out if it's over 0.04 eV away and flat in some direction. A polaron's mass is the conductivity mass times the factor that Feynman's whole solution gives for the ellipsoid that best fits its band.", "The lowest vibration at Γ, at 43 cm⁻¹, is too near zero to tell whether the crystal would distort.", "The remaining notes are on the crystal's structure and ground state.", "The crystal's relaxation began in space group P2_1 with 12 atoms in the primitive cell, and ended within 0.03 Å of the higher symmetry of space group Cmc2_1."]}, "run_times": {"this_property": ["r²SCAN+rVV10 finite-difference Γ-point phonons with their ground state (12 atoms, 54 k-points): 75 s on 16 vCPUs (Intel Xeon).", "r²SCAN DFPT permittivity and Born charges with their ground state (12 atoms, 54 k-points, further k-points of its own for the field's response): 9 s on 16 vCPUs (AMD EPYC).", "r²SCAN+rVV10 single point with band energies (12 atoms, 54 k-points, bands at 105 k-points): 7 s on 16 vCPUs (Intel Xeon).", "Together these used 24 vCPU-minutes."]}}